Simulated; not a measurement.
{"formula": "Rb3CePu2Te6", "space_group": "C2/m", "property": "relaxed structure and formation energy", "method": {"name": "r²SCAN+rVV10", "program": "dft", "known_error": "On compounds of Pa to Cm in our tests, with or without rVV10, it missed over 50 measured formation enthalpies by 0.07 to 0.08 eV per atom and 147 volumes by 2.2% on average. Its competing phases and elements may have used any of our builds. Put on one zero, their energies agreed within 0.13 meV per atom in nine of ten, but about one magnetic run in fifty ended in another state."}, "notes": ["A learned potential took the relaxation's first steps, and DFT finished it. No distortion of lower symmetry was looked for, except any that an order of spins or orbitals brings, so the crystal may be unstable against one.", "The hull is built from a list of measured and predicted phases of these elements, in the same method. Most of those were relaxed by a learned potential and then loosely by DFT, which in a few left the potential's cell as it was.", "In our tests the cohesive energies of Th to Cm missed by up to 1 eV per atom.", "The density takes Pu's mass number as 244.", "A label such as Rb1 counts that element's sites, in the structure's order.", "The formation energy is relative to bcc Rb, fcc Ce, distorted δ-Pu (not its usual form, antiferromagnetic in r²SCAN+rVV10, unlike the real metal) and trigonal Te.", "Our list of phases has no other structure of this formula, so none was compared.", "r²SCAN leaves the 4f electron of trivalent Ce at the Fermi level, which can make an insulator a metal. A partly filled 4f shell has several states in r²SCAN, and a calculation can end in one that is up to 0.1 eV per atom above the lowest.", "A partly filled 5f shell has several states in r²SCAN, and a calculation can end in one that is up to 0.1 eV per atom above the lowest, with another gap and another ranking of the magnetic orders.", "The moments on plutonium are the spins alone, without the orbital moment, which opposes the spin and is usually as large or larger. The real moments on plutonium, and their order, may be quite different, or they may vanish. With five 5f electrons plutonium's real moment is about 1 μB at most, and with six it is zero, so a larger spin here doesn't mean a larger real moment.", "Plutonium has no stable isotope, so this crystal is radioactive.", "Beside the open 4f shell of trivalent Ce, Eu or Yb, the gap in r²SCAN+rVV10 usually opens at the 4f levels, and was 4 to 8 times too narrow in our tests on five oxides.", "r²SCAN+rVV10 can choose the wrong magnetic order, or give one to a crystal that really has none.", "The moment on Ce is the spin alone, without the orbital moment, which opposes the spin and is usually larger."], "structure": {"cell": {"a": 8.032, "b": 13.89, "c": 8.794, "beta": 107.66}, "sites": [["Rb", "2a", 0, 0, 0], ["Rb", "4g", 0, 0.3345, 0], ["Ce", "2d", 0, 0.5, 0.5], ["Pu", "4h", 0, 0.1668, 0.5], ["Te", "4i", 0.2313, 0, 0.7049], ["Te", "8j", 0.2371, 0.3314, 0.7054]], "relaxed_in": "r²SCAN+rVV10", "before_relaxation": {"source": "a calculated one from the Alexandria database", "space_group": "C2/m", "cell": {"a": 8.032, "b": 13.914, "c": 8.918, "beta": 107.46}, "sites": [["Rb", "2a", 0, 0, 0], ["Rb", "4g", 0, 0.3335, 0], ["Ce", "2d", 0, 0.5, 0.5], ["Pu", "4h", 0, 0.1668, 0.5], ["Te", "4i", 0.2322, 0, 0.7002], ["Te", "8j", 0.234, 0.3328, 0.7003]]}}, "values": {"formation_energy_eV_per_atom": -1.527, "energy_above_hull_meV_per_atom": 0, "cohesive_energy_eV_per_atom": 3.97, "band_gap_eV": 0.45, "gap_is_direct": true, "least_direct_gap_eV": 0.45, "density_g_per_cm3": 5.86, "volume_Å3_per_atom": 38.95, "magnetic_order": "antiferromagnetic", "kind_of_order_is_decided_in_this_method": true, "net_moment_μB_per_formula_unit": 0.0, "dimensions_of_bonding": 3, "is_polar": false, "nearest_neighbours_Å": {"Pu–Te": 3.17, "Ce–Te": 3.2, "Rb–Te": 3.62}, "neighbours": {"Rb1": "6 Te (2 at 3.62 and 4 at 3.65 Å) [RbTe₆ octahedron, angles 79 to 101°]", "Rb2": "6 Te (2 at 3.63, 2 at 3.64 and 2 at 3.65 Å) [RbTe₆ octahedron, angles 79 to 102°]", "Ce": "6 Te (2 at 3.20 and 4 at 3.21 Å) [CeTe₆ octahedron, angles 86 to 94°]", "Pu": "6 Te at 3.17 Å [PuTe₆ octahedron, angles 86 to 93°]", "Te1": "2 Pu at 3.17 Å, 1 Ce at 3.20 Å and 3 Rb (1 at 3.62 and 2 at 3.64 Å)", "Te2": "2 Pu at 3.17 Å, 1 Ce at 3.21 Å and 3 Rb (1 at 3.63 and 2 at 3.65 Å)"}, "lowest_mixture_of_other_formulas": [{"formula": "RbPuTe2", "space_group": "R-3m", "share_of_atoms": 0.667, "formation_energy_eV_per_atom": -1.453, "structure_is_by_analogy": true}, {"formula": "RbCeTe2", "space_group": "R-3m", "share_of_atoms": 0.333, "formation_energy_eV_per_atom": -1.664, "structure_is_from": "the Materials Project"}], "energy_above_that_mixture_meV_per_atom": -3}, "notes_on_the_results": {"notes": ["Through its 6 Te, Ce shares edges with 6 Pu. Through its 6 Te, Pu shares edges with 3 Ce and 3 Pu. That count leaves out Rb.", "Its gap is called direct or indirect in the zone of the magnetic cell, which is twice as large as the crystal's primitive cell and folds its bands. Spin–orbit coupling, which is left out, splits the 5f bands of plutonium, and may change the band gap markedly.", "A further run with spin–orbit coupling didn't finish."]}, "run_times": {"relaxation_and_ground_state": ["The learned potential PET-OMat, first guess at the structure, which DFT may not use (12 atoms): 6 s on 4 vCPUs (AMD EPYC).", "r²SCAN+rVV10 single point, 2 runs (12 atoms): 2.8 min (45 k-points, light settings) and 11 min (3×3×3 k-mesh, spin-polarised) on 4 vCPUs (Intel Xeon).", "r²SCAN+rVV10 single point, 49 runs (spin-polarised): from 1.8 min (12 atoms, 48 k-points, light settings) to 52 min (24 atoms, 32 k-points, light settings) on 16 vCPUs, summing to 11 h.", "r²SCAN+rVV10 single point (24 atoms, 48 k-points, spin-polarised): 34 min on 32 vCPUs (Intel Xeon).", "r²SCAN+rVV10 relaxation, with its SCF unconverged, 11 runs (spin-polarised): from 97 s (12 atoms, 45 k-points) to 13 min (24 atoms, 48 k-points) on 16 vCPUs, summing to 60 min.", "r²SCAN+rVV10 relaxation, 10 runs (spin-polarised): from 8.9 min (12 atoms, 96 k-points, 2 steps) to 58 min (24 atoms, 48 k-points, 4 steps) on 32 vCPUs (Intel Xeon), summing to 4.0 h.", "r²SCAN+rVV10 relaxation, 2 runs (12 atoms, 45 k-points, spin-polarised): 11 min (10 steps) and 29 min (7 steps) on 16 vCPUs.", "r²SCAN+rVV10 single point, with its SCF unconverged, 3 runs (spin-polarised, light settings): from 87 s (12 atoms, 48 k-points) to 8.5 min (24 atoms, 24 k-points) on 16 vCPUs, summing to 14 min.", "r²SCAN+rVV10 single point with band energies, 4 runs (24 atoms, spin-polarised): from 31 min (18 k-points, bands at 11 k-points) to 2.4 h (48 k-points, bands at 106 k-points) on 16 vCPUs (Intel Xeon), summing to 5.7 h.", "r²SCAN+rVV10+SOC single point with band energies, with its SCF unconverged, 2 runs (24 atoms, 18 k-points, bands at 11 k-points): 2.0 to 2.6 h each on 16 vCPUs.", "r²SCAN+rVV10+SOC single point with band energies, unfinished (24 atoms, 18 k-points, bands at 11 k-points): 5.0 h on 32 vCPUs (Intel Xeon).", "Together these used 674 vCPU-hours."]}}